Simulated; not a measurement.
{"step": "SiH2Cl2* → SiHCl2* + H*", "covered_by": "CO*, 4 in the cell, or 3.6 a nm²", "face": "CoSi₂(111)", "about": "Part of a network of reactions for the thermal atomic layer deposition of CoSi2 on itself. The slab was cut from the crystal at rev-vdW-DF2's lattice (a = 5.349 Å), and is 10.7 Å thick, with its lowest 50% of atoms held and Si outermost. In rev-vdW-DF2 it had the lowest surface energy of 18 endings of 9 low-index faces that aren't polar, each in its smallest cell, at chemical potentials midway between those of the film's equilibria with its two neighbouring solids. In rev-vdW-DF2's tests of this slab with Cl, CO and an adatom, a finer k-mesh than the energies' moved an energy of adsorption by up to 0.02 eV (1.6%), a wider cell (where the site was the same) by 0.01 eV (1.2%), and more held layers by 0.09 eV (7.5%), where the percentages are of those energies' mean size.", "method": "Plane-wave PAW DFT in our DFT code. rev-vdW-DF2 made the structures and vibrations, from starts that learned potentials proposed, and r²SCAN+rVV10, optB88-vdW and RPBE are single points on those structures. optB88-vdW is close kin to rev-vdW-DF2, so their agreement shows little. RPBE has no dispersion, so it binds large fragments too weakly, to the slab and to each other. A star marks what is adsorbed. Energies are electronic, with no zero-point energy unless they say so. PET-MAD ran with D3 dispersion. The slab is Co36Si72, with its lowest 54 atoms held, in a cell of 1.12 nm² by 30 Å, with a dipole correction. Its k-mesh is 2×2 shifted for structures and 3×3 shifted for energies, which are extrapolated from a Gaussian smearing of 0.2 eV. Each energy had a search for lower electronic states. rev-vdW-DF2's also tested for a magnet, and the other methods have spin only where it found one. In a bond or a structure the slab's atoms are marked (s) and the layer's (l), and z is from the slab's highest atom under the layer alone. Atoms count as bonded within 1.22 times the sum of their covalent radii plus 0.1 Å, and hollows of different stacking aren't told apart. Wavenumbers are with the slab held still, so by the reduced mass the stretch of a bond to one of its atoms is too low, by up to about half where that atom is much the lighter. The layer is held still too, so the stretch of a heavy atom's bond to one of its light atoms can be several times too low. The layer's copies are spectators, and whatever the equation names is added to them. Every structure has that same count, which stay whole on the slab but are arranged anew, and its energy is taken against the layer alone, as its own search arranged it, which needn't be the lowest way. What is added can squeeze the spectators into the rest of a small cell, which can cost more than on a wide face at this coverage. Only a metal atom that is added, bare or in a complex, may bond to spectators, and not if one of its ligands is their like. Any other bond to one counts as another species, and so as another step. Whether such a layer would form, or last at a process's temperature, isn't tested here. Each reactant and product is at its lowest found, in a cell of its own with the whole layer. But SiH2Cl2* was sought by landing the free molecule, so a lower form may lie behind a barrier. A path may pass through such a form, and the values still count from the given one.", "the_layer_alone_in_rev-vdW-DF2": {"copies_by_their_bonds": {"C to 1 Co": 4}}, "search": "The learned potential PET-MAD began 18 scans and 40 guesses with the bonds half made, tried tops in 160 further arrangements of the spectators, and refined the lowest. DFT tried 3 of its lowest paths, and a lower one may exist. Moves between sites, of the spectators too, are taken to be faster than the step.", "known_errors": ["Against 15 barriers of small molecules on Ru, Rh, Ir and NiAl, derived from measurements (three are those of functionals that match molecular beams, one of them RPBE), the mean absolute error was 0.41 eV (46% of the mean size) in rev-vdW-DF2, 0.50 (55%) in r²SCAN+rVV10, 0.35 (39%) in optB88-vdW and 0.16 (18%) in RPBE. On average rev-vdW-DF2 put the 7 from the gas 0.56 eV (77%) too low, the 5 splittings on the surface 0.29 eV (31%) too low and the 3 recombinations 0.28 eV (22%) too high. In rev-vdW-DF2, 29 differences between them of over 0.2 eV (0.87 on average) were 58% off, and 86% had the right sign. So rev-vdW-DF2 missed our pass mark (0.2 eV and 25%, with differences under 50% off and 85% right in sign). RPBE met it. Trends between faces are barely tested. No measured case had a halogen, a precursor or a large ligand, or was on Mo or a silicide.", "That check is of clean faces. Among spectators only two values were checked, water's binding among O on Ru and CO's barrier to burning among O on Rh (with 0.44 of a layer, against the measured 0.5), and the mean absolute error was 0.18 eV (20% of the mean size) in rev-vdW-DF2, 0.33 (37%) in r²SCAN+rVV10, 0.18 (21%) in optB88-vdW and 0.27 (30%) in RPBE. These are too few for a pass.", "A lower arrangement may exist. A fragment that is no step's reactant has seldom had such a start.", "Of 161 random states and tops on covered faces, a search twice as long from another seed found one lower by over 0.1 eV for 29 (18%), by 1.12 eV at most, and only a higher one for 25. It found one for 1 of the 2 that had none.", "In 14 random cases with no spin in the narrower cells, VASP's r²SCAN+rVV10 gave the saddles' heights over their two ends within 0.008 eV of this program's on average (1.0% of their mean size), and 0.04 eV at worst."], "outcome": "The top is a saddle that was converged on DFT's forces, with a negative curvature along its mode. DFT relaxations from its two sides gave the structures before and after it. Those could stop at 0.05 eV/Å, so either may be a shelf and no true minimum.", "top_above_the_reactants_eV": {"covered": {"rev-vdW-DF2": 0.81, "r²SCAN+rVV10": 0.74, "optB88-vdW": 0.92, "RPBE": 0.94, "range": "0.20 eV, 23% of their mean size (0.18 eV without RPBE)"}, "clean": {"rev-vdW-DF2": 0.35, "r²SCAN+rVV10": 0.26, "optB88-vdW": 0.4, "RPBE": 0.36}}, "top_above_the_free_molecule_eV": {"covered": {"rev-vdW-DF2": 0.36, "r²SCAN+rVV10": 0.28, "optB88-vdW": 0.34, "RPBE": 1.21, "range": "0.93 eV, 170% of their mean size (0.08 eV without RPBE)", "signs": "agree"}, "clean": {"rev-vdW-DF2": -0.01, "r²SCAN+rVV10": -0.1, "optB88-vdW": -0.04, "RPBE": 0.55}}, "top_above_the_products_eV": {"covered": {"rev-vdW-DF2": 1.25, "r²SCAN+rVV10": 1.32, "optB88-vdW": 1.24, "RPBE": 1.1, "range": "0.22 eV, 18% of their mean size (0.08 eV without RPBE)"}, "clean": {"rev-vdW-DF2": 1.39, "r²SCAN+rVV10": 1.54, "optB88-vdW": 1.28, "RPBE": 1.13}}, "reaction_energy_eV": {"covered": {"rev-vdW-DF2": -0.44, "r²SCAN+rVV10": -0.58, "optB88-vdW": -0.33, "RPBE": -0.15, "range": "0.43 eV, 115% of their mean size (0.25 eV without RPBE)", "signs": "agree"}, "clean": {"rev-vdW-DF2": -1.04, "r²SCAN+rVV10": -1.28, "optB88-vdW": -0.88, "RPBE": -0.76}}, "rise_of_the_top_from_the_clean_face_eV": {"rev-vdW-DF2": 0.36, "r²SCAN+rVV10": 0.38, "optB88-vdW": 0.38, "RPBE": 0.66, "range": "0.30 eV, 67% of their mean size (0.02 eV without RPBE)", "signs": "agree"}, "rates": {"about": "By transition-state theory, at kT/h over the highest in free energy of the top and the two sides, with no tunnelling, diffusion or count of equivalent paths. Where two fragments meet, a constant is per site, and is to be multiplied by both coverages. The adsorbate's atoms vibrate harmonically on a rigid slab, with imaginary modes and those under 50 cm⁻¹ raised to that, which understates the entropy of what is loosely bound. They leave out the layer's own vibrations and the entropy of its arrangements.", "°C": [200, 300, 400], "forward": {"rev-vdW-DF2_zero_point_change_to_the_top_eV": -0.07, "rev-vdW-DF2_prefactor_over_the_top_at_300_°C_per_s": "7.9e+11", "log10_rate_constant_per_s": {"rev-vdW-DF2": [4.0, 5.4, 6.4], "r²SCAN+rVV10": [4.8, 6.0, 6.9], "optB88-vdW": [2.9, 4.5, 5.6], "RPBE": [2.6, 4.2, 5.4], "range": [2.2, 1.8, 1.5], "range_without_RPBE": [1.9, 1.5, 1.3]}}, "backward": {"rev-vdW-DF2_zero_point_change_to_the_top_eV": -0.05, "rev-vdW-DF2_prefactor_over_the_top_at_300_°C_per_s": "1.1e+13", "log10_rate_constant_per_s": {"rev-vdW-DF2": [0.3, 2.5, 4.1], "r²SCAN+rVV10": [-0.5, 1.9, 3.6], "optB88-vdW": [0.3, 2.6, 4.2], "RPBE": [1.9, 3.8, 5.2], "range": [2.4, 1.9, 1.6], "range_without_RPBE": [0.8, 0.7, 0.6]}}, "from_the_gas": {"about": "Of an ideal gas that is trapped at every collision, and then either leaves or takes this step, on 15 sites a nm². It assumes a free way to where the path begins, which may be a ready hole in the layer, so the real chance may be orders of magnitude lower.", "collisions_per_site_and_s_at_10_Pa": [8000.0, 7300.0, 6700.0], "log10_chance_per_collision_if_the_way_in_is_free": {"rev-vdW-DF2": [-7.5, -6.7, -6.1], "r²SCAN+rVV10": [-6.6, -6.0, -5.6], "optB88-vdW": [-7.3, -6.6, -6.0], "RPBE": [-16.6, -14.2, -12.5], "range": [10.0, 8.2, 6.9], "range_without_RPBE": [0.9, 0.7, 0.5]}}}, "in_rev-vdW-DF2": {"apart": {"SiH2Cl2*": "it lies clear of the slab", "SiHCl2*": "Si to 1 Co and 2 Si", "H*": "H to 1 Si"}, "along_the_path": {"before": {"eV_against_the_top_on_the_structures_mesh": -0.74, "parting_Si2–H4_Å": 1.49, "bonded": "it lies clear of the slab"}, "top": {"eV_against_the_top_on_the_structures_mesh": 0.0, "parting_Si2–H4_Å": 1.73, "bonded": "Si to 1 Si; H to 1 Si"}, "after": {"eV_against_the_top_on_the_structures_mesh": -1.07, "parting_Si2–H4_Å": 3.29, "bonded": "Si to 1 Si; H to 1 Co and 1 Si"}}, "at_the_top": {"bonds_to_the_slab_Å": {"Si2–Si(s)": [2.66], "H4–Si(s)": [1.66]}, "own_bonds_Å": {"Cl1–Si2": 2.06, "Si2–H3": 1.48, "Si2–H4": 1.73, "Si2–Cl5": 2.06}, "bader_charge_e": -0.26, "bader_charges_e": {"Cl1": -0.71, "Si2": 2.41, "H3": -0.61, "H4": -0.63, "Cl5": -0.72}, "work_function_eV": {"the_layer_alone": 5.38, "with_it": 5.32}, "wavenumbers_cm-1": "515i 28 44 64 102 117 193 264 491 538 680 694 850 1453 2232", "to_the_nearest_spectators_Å": ["H3–C(l) 2.70", "Si2–C(l) 3.41", "Cl5–O(l) 3.95"], "structure_Å": "Cl1 0.00 0.00 3.97; Si2 -1.03 1.11 2.57; H3 -2.44 0.65 2.52; H4 -0.34 0.14 1.31; Cl5 -0.96 3.08 3.16; Si(s) -0.30 1.17 0.01; C(l) -4.17 -1.12 1.44; C(l) 1.97 2.26 1.42; O(l) -3.97 5.58 2.62"}}, "notes": ["On the clean face, the saddle's mode hardly changes the reacting Si–H distance, so it's mainly another motion, such as a turn, a slide or an approach to the slab.", "The two faces' tops are bound in unlike ways, so their difference includes a change of path.", "In RPBE the reactant lies above the free molecule at this structure, so barriers and rates from that state mean little there."], "run_times": ["a search for a fragment's layers with the learned potential PET-MAD (144 atoms): 5,457 s on 16 vCPUs (AMD EPYC).", "anneals by molecular dynamics, and relaxations with a learned potential, and not DFT (116 atoms): 148 s on one shared H100.", "relaxations with a learned potential, and not DFT (116 atoms): 1 s on one shared H100.", "rev-vdW-DF2 relaxation of a slab in our DFT code, 3 runs (116 atoms): 117 to 134 s each on 16 vCPUs (AMD EPYC).", "rev-vdW-DF2 single point on a slab in our DFT code, with a search for lower electronic states, 4 runs (116 to 121 atoms): 44 to 869 s each on 16 vCPUs (AMD EPYC, Intel Xeon).", "a search for a fragment's poses with the learned potential PET-MAD (113 atoms): 356 s on 16 vCPUs (AMD EPYC).", "a search for a step's saddles with the learned potential PET-MAD, 2 runs (113 to 121 atoms): 1,928 to 4,625 s each on 16 vCPUs (AMD EPYC).", "a search for a fragment's poses among spectators with the learned potential PET-MAD (121 atoms): 483 s on 16 vCPUs (AMD EPYC).", "rev-vdW-DF2 search for a saddle and its ends in our DFT code, with the learned potential PET-MAD choosing the steps (121 atoms): 1,148 s on 16 vCPUs (AMD EPYC).", "r²SCAN+rVV10 single point on a slab in our DFT code, with a search for lower electronic states, 2 runs (116 to 121 atoms): 225 to 807 s each on 16 vCPUs (AMD EPYC, Intel Xeon).", "optB88-vdW single point on a slab in our DFT code, with a search for lower electronic states, 2 runs (116 to 121 atoms): 82 to 160 s each on 16 vCPUs (AMD EPYC, Intel Xeon).", "RPBE single point on a slab in our DFT code, with a search for lower electronic states, 2 runs (116 to 121 atoms): 39 to 53 s each on 16 vCPUs (AMD EPYC).", "rev-vdW-DF2 force constants of an adsorbate by finite differences in our DFT code (121 atoms): 786 s on 16 vCPUs (Intel Xeon)."]}